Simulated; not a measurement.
{"step": "Ti(N(CH3)2)(NH2)(Cp)* → Ti(N(CH3)2)(Cp)* + NH2*", "abbreviations": {"Cp": "cyclopentadienyl, C5H5"}, "face": "TiN(100)", "about": "Part of a network of reactions for the thermal atomic layer deposition of TiN on itself. The slab was cut from the crystal at rev-vdW-DF2's lattice (a = 4.230 Å), and is 6.4 Å thick, with its lowest 50% of atoms held and N and Ti outermost. In rev-vdW-DF2 it had the lowest surface energy of 6 endings with the film's own formula, of 6 low-index faces that aren't polar, each in its smallest cell. In rev-vdW-DF2's tests of this slab with Cl, CO and an adatom, a finer k-mesh than the energies' moved an energy of adsorption by up to 0.03 eV (1.4%), a wider cell (where the site was the same) by 0.010 eV (0.5%), and more held layers by 0.12 eV (6.2%), where the percentages are of those energies' mean size. Its low work function can bring the program's warning of density in the vacuum, but 7.5 Å more vacuum moved the energies of NH₃, NH₂ and Br by under 0.001 eV (0.1% of their binding). Vibrations are taken on a rigid slab, so by the reduced mass the stretch of a bond to one of its N, other than H's, can be a quarter or more too low.", "method": "Plane-wave PAW DFT in our DFT code. rev-vdW-DF2 made the structures and vibrations, from starts that learned potentials proposed, and r²SCAN+rVV10, optB88-vdW and RPBE are single points on those structures. optB88-vdW is close kin to rev-vdW-DF2, so their agreement shows little, and RPBE has no dispersion, so it binds large fragments too weakly. A star marks what is adsorbed. Each fragment is alone in its cell on a clean face, where a film that grows is crowded and rough. Energies are electronic, with no zero-point energy unless they say so. The slab is Ti60N60, with its lowest 60 atoms held, in a cell of 1.34 nm² by 25 Å, with a dipole correction. Its k-mesh is 2×2 shifted for structures and 2×2 shifted for energies, which are extrapolated from a Gaussian smearing of 0.2 eV. Each energy had a search for lower electronic states. rev-vdW-DF2's also tested for a magnet, and the other methods have spin only where it found one. Wavenumbers are with the slab held still, so by the reduced mass the stretch of a bond to one of its atoms is too low, by up to about half where that atom is much the lighter. Reactants and products are each at their lowest found, and apart, from runs that aren't among those timed here. Atoms count as bonded within 1.22 times the sum of their covalent radii plus 0.1 Å, and hollows of different stacking aren't told apart.", "search": "The learned potential PET-MAD began 18 scans and 40 guesses with the bonds half made, and refined the lowest, which it also tried at 24 other places. Another learned potential climbed from 32 copies of the lowest tops. DFT tried 3 of the lowest paths, and a lower one may exist. Moves between sites and conformers are taken to be faster than the step. One calculator jumped between all these structures, which is the likely cause of any warning on its trajectory's energy.", "known_errors": ["Against 15 barriers of small molecules on Ru, Rh, Ir and NiAl, derived from measurements (three are those of functionals that match molecular beams, one of them RPBE), the mean absolute error was 0.41 eV (46% of the mean size) in rev-vdW-DF2, 0.50 (55%) in r²SCAN+rVV10, 0.35 (39%) in optB88-vdW and 0.16 (18%) in RPBE. On average rev-vdW-DF2 put the 7 from the gas 0.56 eV (77%) too low, the 5 splittings on the surface 0.29 eV (31%) too low and the 3 recombinations 0.28 eV (22%) too high. In rev-vdW-DF2, 29 differences between them of over 0.2 eV (0.87 on average) were 58% off, and 86% had the right sign. So rev-vdW-DF2 missed our pass mark (0.2 eV and 25%, with differences under 50% off and 85% right in sign). RPBE met it. Trends between faces are barely tested. No measured case had a halogen, a precursor or a large ligand, or was on Mo or a silicide.", "In all 26 whole reactions that were checked against tabulated enthalpies (of metal halides, carbonyls and RuO₄), all four methods put the way from the gaseous precursor to the film too far uphill, by a mean 1.6 to 1.9 eV a molecule (47% to 57% of the mean size). Their spread doesn't show this error, and how it's shared among the steps is unknown.", "A random 162 steps were searched again on PET-MAD alone, about three times as hard and from another seed. In rev-vdW-DF2 its top was over 0.1 eV lower (about 14% of a typical barrier) in 24, and that much higher in 11. Only 10 of the lower ones were converged saddles that lead to the products, and those were at most 0.5 eV lower.", "As a test of the program alone, VASP made r²SCAN+rVV10 single points on the same structures for 1099 steps of smaller fragments without spin. Its barriers differed from our DFT code's by a mean 0.004 eV (0.6% of their mean size), and by at most 0.03."], "outcome": "The top is a saddle that was converged on DFT's forces, with a negative curvature along its mode. DFT relaxations from its two sides gave the structures before and after it. Those could stop at 0.05 eV/Å, so either may be a shelf and no true minimum.", "top_above_the_reactants_eV": {"rev-vdW-DF2": 1.39, "r²SCAN+rVV10": 1.28, "optB88-vdW": 1.36, "RPBE": 1.31, "range": "0.11 eV, 8% of their mean size (0.11 eV without RPBE)"}, "reaction_energy_eV": {"rev-vdW-DF2": 1.15, "r²SCAN+rVV10": 1.08, "optB88-vdW": 1.1, "RPBE": 0.88, "range": "0.27 eV, 26% of their mean size (0.07 eV without RPBE)", "signs": "agree"}, "rates": {"about": "By transition-state theory, at kT/h over the highest in free energy of the top and the two sides, with no tunnelling, diffusion or count of equivalent paths. Where two fragments meet, a constant is per site, and is to be multiplied by both coverages. The adsorbate's atoms vibrate harmonically on a rigid slab, with imaginary modes and those under 50 cm⁻¹ raised to that, which understates the entropy of what is loosely bound.", "°C": [200, 300, 400], "forward": {"rev-vdW-DF2_zero_point_change_to_the_top_eV": -0.03, "rev-vdW-DF2_prefactor_over_the_top_at_300_°C_per_s": "6.0e+12", "log10_rate_constant_per_s": {"rev-vdW-DF2": [-1.7, 0.8, 2.6], "r²SCAN+rVV10": [-0.6, 1.8, 3.4], "optB88-vdW": [-1.4, 1.1, 2.9], "RPBE": [-0.8, 1.6, 3.3], "range": [1.1, 1.0, 0.8], "range_without_RPBE": [1.1, 1.0, 0.8]}}, "backward": {"rev-vdW-DF2_zero_point_change_to_the_top_eV": 0.04, "rev-vdW-DF2_prefactor_over_the_top_at_300_°C_per_s": "5.2e+11", "log10_rate_constant_per_s": {"rev-vdW-DF2": [8.8, 9.2, 9.6], "r²SCAN+rVV10": [9.2, 9.6, 9.9], "optB88-vdW": [8.6, 9.1, 9.4], "RPBE": [6.8, 7.6, 8.2], "range": [2.4, 2.0, 1.7], "range_without_RPBE": [0.6, 0.5, 0.5]}}}, "in_rev-vdW-DF2": {"apart": {"Ti(N(CH3)2)(NH2)(Cp)*": "Ti to 1 N and 4 Ti; N to 1 Ti (×2)", "Ti(N(CH3)2)(Cp)*": "Ti to 1 N and 4 Ti; N to 1 Ti", "NH2*": "N to 1 Ti"}, "along_the_path": {"before": {"eV_against_the_top_on_the_structures_mesh": -1.4, "parting_Ti1–N21_Å": 2.08, "bonded": "Ti to 1 N and 4 Ti; N to 1 Ti (×2)"}, "top": {"eV_against_the_top_on_the_structures_mesh": 0.0, "parting_Ti1–N21_Å": 3.08, "bonded": "Ti to 1 N and 4 Ti; N to 1 Ti; N to 2 Ti"}, "after": {"eV_against_the_top_on_the_structures_mesh": -0.04, "parting_Ti1–N21_Å": 3.66, "bonded": "Ti to 1 N and 4 Ti; N to 1 Ti; N to 2 Ti"}}, "at_the_top": {"bonds_to_the_slab_Å": {"Ti1–N(s)": [1.98], "Ti1–Ti(s)": [2.87, 2.87, 3.17, 3.2], "N6–Ti(s)": [2.25], "N21–Ti(s)": [2.25, 2.35]}, "own_bonds_Å": {"Ti1–N6": 2.1, "C2–N6": 1.47, "N6–C7": 1.47, "Ti1–C11": 2.36, "Ti1–C13": 2.35, "C11–C13": 1.43, "Ti1–C15": 2.36, "C13–C15": 1.43, "Ti1–C17": 2.39, "C15–C17": 1.42, "Ti1–C19": 2.38, "C11–C19": 1.42, "C17–C19": 1.42}, "bader_charge_e": -0.42, "bader_charges_e": {"Ti1": 1.44, "C2": 0.32, "N6": -1.16, "C7": 0.31, "C11": -0.15, "C13": -0.23, "C15": -0.17, "C17": -0.13, "C19": -0.15, "N21": -1.2}, "work_function_eV": {"clean": 3.18, "with_it": 3.04}, "d_band_centre_of_the_bonded_atoms_when_clean_eV": 0.79, "moment_of_the_cell_μB": 1.04, "largest_move_of_a_slab_atom_Å": 0.2, "wavenumbers_cm-1": "96i 52 78 83 99 124 142 161 183 198 235 251 265 309 314 322 357 364 380 415 505 557 593 596 645 707 754 762 794 816 824 865 895 911 982 992 1017 1035 1047 1060 1089 1107 1111 1194 1232 1340 1349 1366 1391 1407 1409 1410 1428 1443 1449 1502 2783 2854 2884 2892 2979 3000 3023 3120 3133 3141 3147 3333 3424", "structure_Å": "Ti1 0.00 0.00 2.03; C2 -0.12 2.88 2.83; H3 -0.06 2.86 3.93; H4 -1.15 2.67 2.53; H5 0.12 3.92 2.52; N6 0.82 1.92 2.23; C7 2.14 2.22 2.79; H8 2.18 1.99 3.87; H9 2.93 1.66 2.28; H10 2.37 3.30 2.67; C11 -0.07 -1.99 3.28; H12 0.59 -2.82 3.04; C13 -1.36 -1.78 2.73; H14 -1.92 -2.50 2.12; C15 -1.90 -0.58 3.30; H16 -2.88 -0.16 3.10; C17 -0.94 -0.08 4.22; H18 -1.04 0.83 4.81; C19 0.18 -0.95 4.21; H20 1.10 -0.81 4.79; N21 2.95 -0.86 1.82; H22 3.15 -1.74 2.31; H23 2.85 -0.14 2.55; Ti(s) 0.82 1.83 -0.03; Ti(s) 1.66 -1.18 0.01; Ti(s) -2.15 1.06 -0.10; Ti(s) -1.37 -1.91 -0.09; N(s) -0.25 -0.05 0.06; Ti(s) 4.38 -0.44 0.01"}}, "notes": ["Whatever has over nine atoms other than H is in a wider cell than the rest. Each energy is taken against its own cell's clean slab."], "run_times": ["a search for a fragment's poses with the learned potential PET-MAD (143 atoms): 1,071 s on 16 vCPUs (AMD EPYC).", "a search for a step's saddles with the learned potential PET-MAD (143 atoms): 2,110 s on 16 vCPUs (AMD EPYC).", "rev-vdW-DF2 search for a saddle and its ends in our DFT code, with the learned potential PET-MAD choosing the steps, 2 runs (143 atoms): 2,479 to 8,439 s each on 16 vCPUs (Intel Xeon).", "rev-vdW-DF2 relaxation of a slab in our DFT code (120 atoms): 53 s on 16 vCPUs (AMD EPYC).", "rev-vdW-DF2 single point on a slab in our DFT code, with a search for lower electronic states, 3 runs (120 to 143 atoms): 85 to 949 s each on 16 vCPUs (AMD EPYC, Intel Xeon).", "r²SCAN+rVV10 single point on a slab in our DFT code, with a search for lower electronic states, 2 runs (120 to 143 atoms): 297 to 557 s each on 16 vCPUs (AMD EPYC, Intel Xeon).", "optB88-vdW single point on a slab in our DFT code, with a search for lower electronic states, 2 runs (120 to 143 atoms): 63 to 574 s each on 16 vCPUs (AMD EPYC, Intel Xeon).", "RPBE single point on a slab in our DFT code, with a search for lower electronic states, 2 runs (120 to 143 atoms): 45 to 554 s each on 16 vCPUs (Intel Xeon).", "searches for saddles and their ends with a learned potential, and not DFT (143 atoms): 32 s on one shared H100.", "rev-vdW-DF2 force constants of an adsorbate by finite differences in our DFT code, 4 runs (143 atoms): 1,463 to 5,836 s each on 16 vCPUs (AMD EPYC, Intel Xeon)."]}